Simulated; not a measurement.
{"material": "amorphous Fe₅₄Co₃₄Ta₁₂", "nominal_atomic_percent": {"Co": 34.0, "Fe": 54.0, "Ta": 12.0}, "how_its_cells_were_made": "The learned potential PET-OMat-S 1.0 cooled 4 melts of about 100 atoms (starting temperature 1600 to 1900 K) at 15 to 140 K/ps, with its pressure corrected to DFT's, to 45% of their starting temperature, and then to 300 K in a few ps. VASP, in r²SCAN at one k-point, with collinear spin from a ferromagnetic start, then relaxed each glass's atoms and volume at 0 K. So fast a quench leaves more disorder than a real glass has, and the composition may really crystallise or unmix.", "cell": "Number 4 of 4. One cell's values scatter about the glass's.", "atoms_in_the_cell": {"Co": 34, "Fe": 54, "Ta": 12}, "structure": {"method": "A learned potential's quench, relaxed in r²SCAN by VASP.", "cubic_cell_side_angstrom": 10.732, "positions_angstrom": {"Co": [[10.26, 0.23, 5.42], [8.87, 5.79, 2.17], [1.46, 10.52, 3.27], [10.6, 0.48, 7.94], [0.91, 6.28, 7.63], [3.88, 10.38, 8.76], [5.11, 10.06, 0.1], [4.54, 6.08, 10.49], [8.58, 9.93, 7.84], [7.98, 0.4, 4.67], [0.46, 1.11, 10.11], [1.61, 9.92, 9.08], [5.0, 1.22, 1.68], [1.82, 4.08, 1.93], [4.92, 7.99, 3.41], [6.85, 10.49, 6.43], [2.45, 2.69, 10.57], [6.36, 5.36, 1.43], [9.67, 1.28, 3.09], [3.02, 5.25, 6.65], [2.43, 8.07, 3.1], [8.51, 4.41, 0.25], [7.87, 6.56, 6.13], [8.81, 0.67, 9.59], [9.71, 2.9, 8.98], [9.54, 7.53, 0.09], [10.11, 5.4, 9.42], [3.73, 6.11, 4.32], [4.88, 1.83, 9.9], [3.92, 3.92, 8.85], [2.78, 4.02, 4.17], [4.27, 3.73, 0.8], [7.43, 9.18, 10.3], [0.72, 1.6, 1.58]], "Fe": [[3.7, 10.01, 2.34], [5.18, 8.2, 9.04], [2.35, 1.5, 8.5], [2.01, 7.17, 5.63], [5.38, 10.7, 4.44], [8.92, 8.87, 5.89], [3.47, 9.2, 4.9], [10.31, 6.8, 5.86], [4.76, 4.01, 5.83], [7.26, 1.47, 2.81], [3.65, 1.49, 4.49], [1.0, 7.52, 9.6], [6.41, 2.17, 5.14], [6.37, 0.02, 8.76], [4.86, 9.51, 6.82], [10.23, 3.77, 2.55], [7.02, 8.17, 7.61], [7.38, 2.47, 9.55], [0.49, 8.79, 4.58], [2.64, 2.82, 6.36], [9.26, 7.27, 8.2], [2.95, 0.47, 0.14], [0.28, 8.83, 7.2], [7.0, 0.68, 0.4], [7.24, 4.31, 5.84], [9.01, 2.18, 0.85], [0.24, 3.49, 0.11], [2.92, 1.97, 2.25], [5.38, 7.86, 1.05], [10.12, 9.38, 9.55], [3.25, 8.61, 10.38], [0.23, 2.34, 6.69], [6.79, 8.61, 4.83], [7.88, 7.82, 1.82], [9.66, 4.55, 6.96], [6.0, 4.33, 9.97], [2.31, 5.1, 10.56], [7.83, 3.75, 3.02], [2.76, 8.47, 7.56], [5.63, 5.68, 8.06], [0.11, 5.76, 0.93], [9.2, 2.73, 4.9], [9.01, 7.36, 3.97], [9.24, 5.07, 4.52], [2.09, 7.12, 1.08], [10.58, 8.08, 2.17], [7.9, 4.66, 8.4], [3.24, 6.41, 8.63], [9.13, 9.62, 3.46], [3.93, 5.83, 2.07], [6.56, 2.96, 1.05], [1.27, 9.62, 0.91], [6.02, 3.2, 7.73], [0.84, 4.5, 5.56]], "Ta": [[8.25, 1.88, 7.15], [9.4, 10.26, 1.1], [7.27, 6.65, 10.09], [6.59, 6.07, 3.8], [4.67, 1.36, 6.98], [6.58, 9.81, 2.37], [5.14, 3.52, 3.26], [0.85, 6.09, 3.48], [4.94, 7.08, 6.18], [1.06, 2.14, 4.19], [1.99, 0.07, 6.27], [1.35, 3.96, 8.33]]}}, "density": {"method": "The volume that VASP's r²SCAN gave after the learned potential's quench.", "known_error": "Against 31 measured amorphous metals it was 3% high on average, and its root-mean-square error in a change was 9%.", "g_per_cm3": 9.66}}